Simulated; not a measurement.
{"what": "The passage of one Sb atom through monolayer 1H-MoSe₂ with one Se vacancy in the upper face.", "series": ["Metals through monolayer 1H-MoSe₂ with one Se vacancy in the upper face (the metal changes)", "Sb through openings in monolayer 1H-MoSe₂ (the opening changes)", "Sb through sheets with one chalcogen vacancy in the upper face (the sheet changes)"], "method": "Plane-wave PAW DFT in our DFT code, with a smooth cutoff about 450 eV, Gaussian smearing of 0.01 eV, a dipole correction and a search for lower electronic states at each minimum and top. Structures, and every value that names no other method, are from r²SCAN+rVV10 on Γ alone, at its own lattice constant. The values of HSE06+rVV10, rev-vdW-DF2, RPBE are single points at those structures, and not their own minima or saddles. HSE06's rVV10 has our DFT code's own fitted damping. RPBE has no dispersion. Each value under energies includes the change that r²SCAN+rVV10 gave on a Γ-centred 3×3 k-mesh. The periodic cell is neutral, with one guest, and the sheet free-standing, with no substrate, metal film or field. Energies are static, with no zero-point or thermal terms, and with collinear spin and no spin–orbit coupling.", "search": "The learned potential PET-MAD-S 1.6 proposed the structures: it dropped the atom on up to ten spots of each face (or of one, where they're alike) and put it at 16 random places in the sheet, all within 2.5 Å of the defect's middle, and relaxed 11 ways through, of which 3 had their minima relaxed in DFT. The minima and tops given here were then relaxed in r²SCAN+rVV10, with every atom free and the cell fixed, the tops by a climbing elastic band. The atom was also dropped into the widest channel in r²SCAN+rVV10 itself. The path is the lowest over all those hops, which may be joined through copies by symmetry. Hops that looked far lower than the highest weren't climbed. No path was tried on which the atom stays behind in place of one of the sheet's, so a lower route may exist.", "lab_check": "The barriers are unchecked, as we found no measured one for a metal's passage through a known opening. Against related measurements, mostly on supported sheets or bulk crystals, r²SCAN+rVV10 missed two of our marks. Taking a top under the free atom's energy plus 0.3 eV as passable, it gave 4 of 5 reported outcomes (3 of them inferred with DFT's help), but not the only one that was blocked, Au at bilayer silica. For K on graphene it gave a binding 46% (0.46 eV) stronger, and a height just over 7% lower, than those on graphite, against marks of 25% and 7%. It met our marks on 6 bond lengths in graphene's holes (1.2% off on average; 4 are EXAFS fits of N-doped carbon powders) and on adatoms' sites and magnetism (5 of 6 right, but not Co's site).", "known_errors": "The search can miss a lower path or minimum. A second one, with other random starts and twice the effort, moved 5 of 58 random cases' barriers by over 0.1 eV: one down by 0.4 eV (53%), and four up by 8 to 14%. Another learned potential led DFT to a barrier over 0.1 eV lower in 2 of 27 (by 4 to 5%), and to such a deeper minimum in 1 of 28 (by 7% of its binding). Cells about twice as large moved 10 barriers by 0.05 eV on average (1.5% of their mean, but 45% of the smallest), and their binding energies by up to 7%, though the cases that depend most on the k-mesh weren't among them. In 4 cases VASP, on the same structures, differed by up to 0.02 eV in the barrier (at most 8%) and up to 0.13 eV in the binding energy (29% of that one).", "definitions": "A minimum counts if the guest has pulled none of the sheet's atoms from its place and lies within 3.3 Å of the defect's axis, or else only where no other was found. A landing is the lowest such one that an atom dropped from that side relaxed into, which can lie within the sheet, or at which the proposed paths stopped at over 2.2 Å from the middle on that side, if the way from there has the same top. A barrier is the path's top over that landing, so it leaves out the energy to get away again afterwards. The binding energy is the free atom's and the empty sheet's, less that of the deepest minimum that counts, which needn't lie on the path. A height is over the sheet's middle plane, as that lies about the atom. The solid metal is rhombohedral Sb.", "empty_sheet": {"cell": "Mo27Se53", "unstrained_lattice_constant_A": 3.304, "faces_are_alike": false, "widest_straight_channel_radius_to_the_nuclei_A": 1.83, "cell_moment_muB": {"r²SCAN+rVV10": 0.0, "HSE06+rVV10": 0.0, "rev-vdW-DF2": 0.0, "RPBE": 0.0}, "highest_filled_and_lowest_empty_level_from_the_upper_vacuum_eV": {"r²SCAN+rVV10": [-5.6, -4.42], "HSE06+rVV10": [-5.84, -4.23]}, "about": "This is the lowest form that was found from starts near the plain cut. One whose atoms have hopped to other sites could be lower.", "largest_move_as_the_opening_relaxed_A": 0.16}, "free_atom_moment_muB": {"r²SCAN+rVV10": 3.0, "HSE06+rVV10": 3.0, "rev-vdW-DF2": 3.0, "RPBE": 3.0}, "energies": {"barrier_from_above_eV": {"r²SCAN+rVV10": 6.7, "HSE06+rVV10": 6.52, "rev-vdW-DF2": 6.51, "RPBE": 6.42}, "barrier_from_below_eV": {"r²SCAN+rVV10": 3.48, "HSE06+rVV10": 3.01, "rev-vdW-DF2": 3.31, "RPBE": 3.6}, "binding_energy_eV": {"r²SCAN+rVV10": 3.49, "HSE06+rVV10": 3.99, "rev-vdW-DF2": 3.58, "RPBE": 2.57}, "top_over_the_free_atom_eV": {"r²SCAN+rVV10": 3.21, "HSE06+rVV10": 2.53, "rev-vdW-DF2": 2.93, "RPBE": 3.85}, "deepest_minimum_over_the_solid_metal_eV": {"r²SCAN+rVV10": -0.7}, "top_over_the_solid_metal_eV": {"r²SCAN+rVV10": 6.0}, "deepest_minimum_over_an_adatom_on_the_perfect_sheet_eV": {"r²SCAN+rVV10": -3.21, "HSE06+rVV10": -3.64, "rev-vdW-DF2": -3.23, "RPBE": -2.65}, "top_over_an_adatom_on_the_perfect_sheet_eV": {"r²SCAN+rVV10": 3.49, "HSE06+rVV10": 2.88, "rev-vdW-DF2": 3.28, "RPBE": 3.78}}, "agreement": {"barrier_from_above": "The 4 functionals span 0.28 eV (4% of r²SCAN+rVV10's value), and agree on the sign.", "binding_energy": "The 4 functionals span 1.42 eV (41% of r²SCAN+rVV10's value), and agree on the sign.", "top_over_the_free_atom": "The 4 functionals span 1.32 eV (41% of r²SCAN+rVV10's value), and agree on the sign."}, "rates": {"about": "log₁₀ of the passages a second of an atom at the upper landing, by Arrhenius's law with an assumed, and not calculated, attempt frequency of 10¹³ per second. It leaves out getting away on the far side, and the atom's leaving by easier ways.", "at_100_C": {"r²SCAN+rVV10": -77.5, "HSE06+rVV10": -75.1, "rev-vdW-DF2": -74.9, "RPBE": -73.7, "spread_in_decades": 3.8}, "at_400_C": {"r²SCAN+rVV10": -37.2, "HSE06+rVV10": -35.8, "rev-vdW-DF2": -35.7, "RPBE": -35.1, "spread_in_decades": 2.1}}, "landing_from_above": {"height_A": 2.01, "nearest_neighbours_A": {"Mo": [2.76, 2.77, 2.79]}, "guest_hirshfeld_moment_muB": 0.14, "guest_bader_charge_e": 0.06, "largest_move_of_a_sheet_atom_A": 0.16, "cell_moment_muB": {"r²SCAN+rVV10": 1.0, "HSE06+rVV10": 1.0, "rev-vdW-DF2": 1.0, "RPBE": 1.0}, "highest_filled_and_lowest_empty_level_from_the_upper_vacuum_eV": {"r²SCAN+rVV10": [-5.5, -5.26], "HSE06+rVV10": [-5.73, -5.17]}}, "landing_from_below": {"height_A": -4.21, "nearest_neighbours_A": {"Se": [2.59]}, "guest_hirshfeld_moment_muB": 1.63, "guest_bader_charge_e": 0.35, "largest_move_of_a_sheet_atom_A": 0.15, "cell_moment_muB": {"r²SCAN+rVV10": 1.0, "HSE06+rVV10": 1.0, "rev-vdW-DF2": 1.0, "RPBE": 1.0}, "highest_filled_and_lowest_empty_level_from_the_upper_vacuum_eV": {"r²SCAN+rVV10": [-4.95, -4.62], "HSE06+rVV10": [-5.4, -4.59]}}, "top_of_the_path": {"height_A": -1.66, "nearest_neighbours_A": {"Se": [2.48, 2.65], "Mo": [2.66, 2.9]}, "guest_hirshfeld_moment_muB": 0.06, "guest_bader_charge_e": 0.35, "sheet_bonds_opened": ["Mo–Se from 2.49 to 4.82 Å"], "sheet_bonds_made": ["Mo–Se from 4.21 to 2.65 Å"], "largest_move_of_a_sheet_atom_A": 1.45, "cell_moment_muB": {"r²SCAN+rVV10": 1.0, "HSE06+rVV10": 1.0, "rev-vdW-DF2": 1.0, "RPBE": 1.0}, "highest_filled_and_lowest_empty_level_from_the_upper_vacuum_eV": {"r²SCAN+rVV10": [-5.14, -4.74], "HSE06+rVV10": [-5.39, -4.64]}, "energy_of_bending_the_sheet_alone_eV": 6.0}, "path": {"about": "From above to below, in r²SCAN+rVV10, without the finer mesh. Energies count from the landing from above, and the images' include the smearing's entropy.", "steps": [{"minimum_eV": 0.0, "height_A": 2.01, "nearest_neighbours_A": {"Mo": [2.76, 2.77, 2.79]}}, {"hop": "climbed", "top_eV": 6.7, "images_height_A": [2.01, 1.18, 0.5, -0.22, -1.66, -2.57, -2.81, -3.91, -4.21], "images_eV": [0.0, 3.34, 3.28, 4.45, 6.7, 6.02, 4.87, 3.55, 3.24], "images_cell_moment_muB": [1.0, 1.0, 1.0, 1.0, 1.0, 1.0, 1.0, 1.0, 1.0], "its_dips_relaxed": [{"minimum_eV": 3.21, "height_A": 0.65, "nearest_neighbours_A": {"Se": [2.55], "Mo": [2.65, 2.65, 2.69]}}]}, {"minimum_eV": 3.24, "height_A": -4.21, "nearest_neighbours_A": {"Se": [2.59]}}], "crosses_this_far_from_the_axis_A": 0.9, "higher_paths_tops_eV": [6.74, 7.6]}, "structures": {"about": "Cartesian positions in Å, from r²SCAN+rVV10, of the guest and of 24 of the sheet's atoms about its way.", "cell": [[14.866, 8.583, 0.0], [-14.866, 8.583, 0.0], [0.0, 0.0, 17.0]], "empty": ["Mo 3.26 -1.88 -0.04", "Se 4.91 -2.83 1.65", "Mo 1.57 0.90 -0.10", "Se 3.19 0.00 1.62", "Se 3.29 0.02 -1.70", "Mo 4.93 0.95 0.00", "Mo -1.57 0.90 -0.10", "Se 0.00 0.00 -1.81", "Se -1.60 2.76 1.62", "Se -1.66 2.84 -1.70", "Mo 0.00 3.77 -0.04", "Se 1.60 2.76 1.62", "Se 1.66 2.84 -1.70", "Mo 3.29 3.79 0.00", "Se 4.94 2.85 1.67", "Mo -3.26 -1.88 -0.04", "Se -1.59 -2.76 1.62", "Se -1.63 -2.86 -1.70", "Mo 1.64 -4.75 0.00", "Mo 0.00 -1.81 -0.10", "Se 1.59 -2.76 1.62", "Se 1.63 -2.86 -1.70", "Se -3.19 0.00 1.62", "Se -3.29 0.02 -1.70"], "landing_from_above": ["Sb 0.02 0.00 2.01", "Mo 3.30 -1.90 0.01", "Se 4.95 -2.86 1.67", "Mo 1.64 0.99 0.00", "Se 3.30 0.01 1.66", "Se 3.30 0.00 -1.65", "Mo 4.96 0.96 0.00", "Mo -1.64 0.93 -0.03", "Se 0.01 0.00 -1.65", "Se -1.63 2.84 1.65", "Se -1.64 2.86 -1.66", "Mo 0.02 3.81 0.00", "Se 1.66 2.88 1.67", "Se 1.66 2.88 -1.67", "Mo 3.31 3.82 -0.01", "Se 4.96 2.87 1.66", "Mo -3.29 -1.92 -0.01", "Se -1.67 -2.87 1.67", "Se -1.66 -2.88 -1.68", "Mo 1.65 -4.77 0.00", "Mo -0.05 -1.91 -0.01", "Se 1.63 -2.85 1.66", "Se 1.65 -2.85 -1.65", "Se -3.29 -0.02 1.65", "Se -3.31 -0.01 -1.67"], "landing_from_below": ["Sb 0.01 0.02 -4.25", "Mo 3.28 -1.88 -0.04", "Se 4.92 -2.84 1.65", "Mo 1.69 0.92 -0.11", "Se 3.23 -0.01 1.63", "Se 3.34 0.01 -1.73", "Mo 4.95 0.94 0.00", "Mo -1.69 0.92 -0.11", "Se 0.00 0.02 -1.66", "Se -1.62 2.77 1.61", "Se -1.67 2.87 -1.70", "Mo 0.00 3.78 -0.03", "Se 1.62 2.77 1.61", "Se 1.67 2.87 -1.70", "Mo 3.30 3.80 0.00", "Se 4.94 2.85 1.66", "Mo -3.28 -1.88 -0.04", "Se -1.61 -2.77 1.62", "Se -1.64 -2.87 -1.70", "Mo 1.65 -4.75 0.00", "Mo 0.00 -1.86 -0.09", "Se 1.61 -2.77 1.62", "Se 1.64 -2.87 -1.70", "Se -3.23 -0.01 1.63", "Se -3.34 0.01 -1.73"], "top_of_the_path": ["Sb 1.35 0.09 -1.97", "Mo 3.39 -1.96 -0.18", "Se 4.90 -2.84 1.65", "Mo 2.84 1.56 -0.32", "Se 3.37 -0.07 1.52", "Se 3.98 -0.21 -1.92", "Mo 5.28 0.77 0.08", "Mo -1.87 0.79 -0.43", "Se -1.03 -0.28 -2.52", "Se -1.55 2.57 1.43", "Se -1.71 2.92 -1.81", "Mo -0.03 3.88 -0.12", "Se 1.61 2.82 1.48", "Se 1.69 3.27 -1.85", "Mo 3.24 4.13 0.04", "Se 4.85 2.82 1.65", "Mo -3.41 -1.96 -0.15", "Se -1.61 -2.68 1.43", "Se -1.88 -3.09 -1.89", "Mo 1.61 -4.72 -0.07", "Mo -0.24 -1.86 -0.53", "Se 1.47 -2.59 1.31", "Se 1.69 -2.97 -1.90", "Se -3.23 -0.06 1.49", "Se -3.73 -0.06 -1.82"]}, "run_times": ["relaxation with r²SCAN+rVV10 in our DFT code (3 atoms): 7 s on 8 vCPUs (AMD EPYC).", "starting structures, relaxed by the learned potential PET-MAD-S 1.6 (80 atoms): 46 s on 4 vCPUs (AMD EPYC).", "r²SCAN+rVV10 relaxations in our DFT code, with searches for lower electronic states, 24 runs (80 to 81 atoms): 147 to 1,059 s each on 16 vCPUs (AMD EPYC, Intel Xeon).", "a search for resting places and paths, by the learned potential PET-MAD-S 1.6 (81 atoms): 1,246 s on 8 vCPUs (Intel Xeon).", "r²SCAN+rVV10 climbing elastic band in our DFT code, with a search for lower electronic states at its top, 4 runs (81 atoms): 2,139 to 3,407 s each on 16 vCPUs (AMD EPYC).", "single points in our DFT code, with searches for lower electronic states, by r²SCAN+rVV10, rev-vdW-DF2, RPBE, 5 runs (1 to 81 atoms): 48 to 1,256 s each on 16 vCPUs (AMD EPYC).", "HSE06+rVV10 single point in our DFT code, started from r²SCAN+rVV10's, with searches for lower electronic states, 4 runs (1 to 81 atoms): 15 to 53 s each on one H200.", "single points in our DFT code, with searches for lower electronic states, by r²SCAN+rVV10 (80 atoms): 596 s on 16 vCPUs (AMD EPYC).", "HSE06+rVV10 single point in our DFT code, started from r²SCAN+rVV10's, with searches for lower electronic states (80 atoms): 50 s on one H100.", "r²SCAN+rVV10 relaxation of the solid metal in our DFT code (2 atoms): 16 s on 8 vCPUs (AMD EPYC)."]}